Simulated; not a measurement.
{"formula": "Sr2CoO4", "space_group": "Cmce", "property": "magnetic ground state among collinear orders", "method": {"name": "r²SCAN+U (U = 2.3 eV on Co)", "program": "dft", "known_error": "On oxides and halides with a U in our tests, it told rightly whether a magnet has a net moment or is an antiferromagnet in 158 of 184, missed measured ordered moments by 0.3 μB on average, and gave an order to 10 of 11 that really have none. Its competing phases and elements may have used any of our builds. Put on one zero, their energies agreed within 0.13 meV per atom in nine of ten, but about one magnetic run in fifty ended in another state."}, "notes": ["The moments are spins alone, and a site's is that within a sphere whose radius is about 0.4 of its atom's shortest bond.", "A label such as O1 counts that element's sites, in the structure's order.", "In our tests on oxides, the gap in r²SCAN with a U missed measured ones by 0.5 eV on average, and was about as often too wide as too narrow."], "caution": "Some of these results are doubtful; see the notes after them.", "values": {"magnetic_order": "ferromagnetic", "kind_of_order_is_decided_in_this_method": false, "net_moment_μB_per_formula_unit": 3.0, "magnetisation_T": 0.38, "site_moments_μB": {"Co": 2.34, "O1": -0.04, "O2": 0.22}, "list_of_orders": [{"order": "parallel spins", "energy_meV_per_magnetic_atom": 0}, {"order": "spins opposed in none of the Co–Co pairs at 3.83 Å and all at 6.83 Å", "energy_meV_per_magnetic_atom": 0.3}, {"order": "spins opposed in 1/4 of the Co–Co pairs at 3.83 Å and 1/4 at 6.83 Å", "energy_meV_per_magnetic_atom": 8.7}, {"order": "spins opposed in half of the Co–Co pairs at 3.83 Å and 1/4 at 6.83 Å", "energy_meV_per_magnetic_atom": 15.6}, {"order": "spins opposed in all of the Co–Co pairs at 3.83 Å and half at 6.83 Å", "energy_meV_per_magnetic_atom": 113}]}, "structure": {"cell": {"a": 12.538, "b": 5.415, "c": 5.415}, "sites": [["Sr", "8d", 0.3552, 0, 0], ["Co", "4a", 0, 0, 0], ["O", "8d", 0.1585, 0, 0], ["O", "8f", 0, 0.2301, 0.2301]], "relaxed_in": "r²SCAN+U (U = 2.3 eV on Co)", "starting_structure": "a calculated one from the Alexandria database"}, "ground_state": {"method": "r²SCAN+U", "program": "dft", "energy_above_hull_meV_per_atom": 0}, "notes_on_the_results": {"notes": ["By their coarse meshes of k-points, the list's energies can be several meV off.", "The crystal's relaxation began in space group P-1 with 28 atoms in the primitive cell, and ended within 0.03 Å of the higher symmetry of space group Cmce.", "The magnetic order is undecided, since the lowest states are too close to rank with confidence. One of them has opposed spins and no net moment, and the values are for another. The pairs that O bridges at over 140° are Co–O–Co at 3.83 Å (180°).", "This is the lowest state found from 15 collinear starts. The list's distances and energies, per Co, are from rougher runs with fewer k-points, on the structure relaxed from parallel spins. With the two compared states relaxed and with the full k-points, the best other state lies 0.4 meV per Co higher. In the rougher runs, an opposed order at +0.3 meV per Co has a gap in r²SCAN+U that is 0.10 eV wider than parallel spins'. The list leaves out further states, from +16.0 up.", "The electrons with a U may settle in several states, and this is the lowest that a search found in this cell."]}}